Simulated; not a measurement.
{"formula": "Cu3Ta14S24", "space_group": "P1", "property": "relaxed structure and formation energy", "method": {"name": "r²SCAN", "program": "dft", "known_error": "On compounds other than oxides and halides in our tests, it missed measured formation enthalpies by 0.06 eV per atom and volumes by 1.6% on average. Its competing phases and elements may have used any of our builds. Put on one zero, their energies agreed within 0.13 meV per atom in nine of ten, but about one magnetic run in fifty ended in another state."}, "notes": ["A learned potential took the relaxation's first steps, and DFT finished it. No distortion of lower symmetry was looked for, except any that an order of spins or orbitals brings, so the crystal may be unstable against one.", "The values with spin–orbit coupling rest on a further run, with no atom moved. All the others leave it out.", "The hull is built from a list of measured and predicted phases of these elements, in the same method. Most of those were relaxed by a learned potential and then loosely by DFT, which in a few left the potential's cell as it was.", "In our tests the cohesive energies of 22 transition metals missed by 0.4 eV per atom on average, and a compound carries its elements' errors in proportion.", "The states at the Fermi level are averaged over about 0.1 eV.", "A label such as Cu1 counts that element's sites, in the structure's order.", "The formation energy is relative to fcc Cu, bcc Ta and orthorhombic S₈.", "Our list of phases has no other structure of this formula, so none was compared.", "The relaxed crystal is itself among the listed phases, one from the Materials Project."], "values": {"formation_energy_eV_per_atom": -1.166, "energy_above_hull_meV_per_atom": 0, "cohesive_energy_eV_per_atom": 5.9, "band_gap_eV": 0.0, "states_at_fermi_level_per_eV_per_atom": 0.24, "unenhanced_sommerfeld_coefficient_mJ_per_K2_per_mol_of_atoms": 0.56, "density_g_per_cm3": 7.88, "volume_Å3_per_atom": 17.96, "magnetic_order": "none", "formation_energy_with_spin_orbit_eV_per_atom": -1.16, "band_gap_with_spin_orbit_eV": 0.0, "states_at_fermi_level_with_spin_orbit_per_eV_per_atom": 0.24, "dimensions_of_bonding": 3, "is_polar": true, "nearest_neighbours_Å": {"Cu–S": 2.19, "Ta–S": 2.44}, "neighbours": {"Cu1, Cu2 and Cu3": "4 S at 2.19 to 2.33 Å and 1 Ta at 2.77 to 2.84 Å [CuS₄, with angles of 93 to 123°]", "Ta1, Ta8, Ta10 and Ta13": "6 S at 2.44 to 2.52 Å and 7 Ta at 3.19 to 3.40 Å [TaS₆ trigonal prism]", "Ta2, Ta4 and Ta7": "6 S at 2.44 to 2.55 Å, 1 Cu at 2.77 to 2.84 Å and 6 Ta at 3.24 to 3.38 Å [TaS₆ trigonal prism]", "Ta3, Ta5, Ta6, Ta11 and Ta12": "6 S at 2.44 to 2.51 Å and 6 Ta at 3.24 to 3.41 Å [TaS₆ trigonal prism]", "Ta9 and Ta14": "6 S at 2.44 to 2.59 Å and 1 Ta at 2.91 Å [TaS₆ octahedron, angles 81 to 107°]", "S1, S5, S10 and S14": "4 Ta at 2.49 to 2.59 Å", "S2, S11 and S13": "3 Ta at 2.44 to 2.48 Å", "S3, S4, S7, S8, S12, S15, S16, S19, S20 and S23": "1 Cu at 2.19 to 2.31 Å and 3 Ta at 2.44 to 2.55 Å", "S6, S9, S18 and S21": "4 Ta at 2.45 to 2.52 Å", "S17 and S22": "5 Ta at 2.44 to 2.52 Å", "S24": "2 Cu at 2.31 and 2.33 Å and 3 Ta (1 at 2.46, 1 at 2.49 and 1 at 2.52 Å)"}, "shortest_distances_of_other_pairs_Å": {"Cu–Cu": 3.4}, "lowest_mixture_of_other_formulas": [{"formula": "Ta5S8", "space_group": "P6_3/mmc", "share_of_atoms": 0.634, "formation_energy_eV_per_atom": -1.24, "structure_is_by_analogy": true}, {"formula": "Cu2Ta3S6", "space_group": "Cmc2_1", "share_of_atoms": 0.358, "formation_energy_eV_per_atom": -1.046, "structure_is_from": "the Materials Project"}, {"formula": "Cu", "share_of_atoms": 0.008}], "energy_above_that_mixture_meV_per_atom": -5}, "structure": {"cell": {"a": 6.664, "b": 8.798, "c": 12.966, "alpha": 92.33, "beta": 97.87, "gamma": 101.36}, "sites": [["Cu", "1a", 0, 0, 0], ["Cu", "1a", 0.1706, 0.6604, 0.0008], ["Cu", "1a", 0.5863, 0.4341, 0.9281], ["Ta", "1a", 0.0243, 0.4079, 0.7141], ["Ta", "1a", 0.0681, 0.0154, 0.2172], ["Ta", "1a", 0.1995, 0.0776, 0.7102], ["Ta", "1a", 0.228, 0.6876, 0.222], ["Ta", "1a", 0.3618, 0.7428, 0.7065], ["Ta", "1a", 0.3899, 0.3508, 0.2188], ["Ta", "1a", 0.5196, 0.4147, 0.7117], ["Ta", "1a", 0.561, 0.0198, 0.215], ["Ta", "1a", 0.6485, 0.0672, 0.4651], ["Ta", "1a", 0.6901, 0.0778, 0.7137], ["Ta", "1a", 0.7328, 0.6905, 0.2209], ["Ta", "1a", 0.8509, 0.7371, 0.7079], ["Ta", "1a", 0.8939, 0.3512, 0.2156], ["Ta", "1a", 0.9389, 0.3618, 0.4646], ["S", "1a", 0.0412, 0.6129, 0.5861], ["S", "1a", 0.0452, 0.8112, 0.3416], ["S", "1a", 0.1168, 0.6466, 0.8295], ["S", "1a", 0.1364, 0.4468, 0.0964], ["S", "1a", 0.203, 0.4739, 0.3437], ["S", "1a", 0.2089, 0.2855, 0.5882], ["S", "1a", 0.2757, 0.3073, 0.8353], ["S", "1a", 0.3116, 0.1212, 0.0936], ["S", "1a", 0.3777, 0.1435, 0.3411], ["S", "1a", 0.3837, 0.9554, 0.584], ["S", "1a", 0.4488, 0.9757, 0.8316], ["S", "1a", 0.4767, 0.7851, 0.0973], ["S", "1a", 0.5416, 0.6171, 0.5861], ["S", "1a", 0.5455, 0.8156, 0.3437], ["S", "1a", 0.6159, 0.6526, 0.8339], ["S", "1a", 0.6362, 0.4538, 0.0992], ["S", "1a", 0.7012, 0.2916, 0.5899], ["S", "1a", 0.7057, 0.4748, 0.3403], ["S", "1a", 0.7844, 0.3102, 0.8356], ["S", "1a", 0.8012, 0.1192, 0.094], ["S", "1a", 0.8811, 0.955, 0.5894], ["S", "1a", 0.8853, 0.1374, 0.3391], ["S", "1a", 0.9502, 0.9751, 0.8292], ["S", "1a", 0.9656, 0.7792, 0.0941]], "relaxed_in": "r²SCAN", "before_relaxation": {"source": "a calculated one from the Materials Project", "space_group": "P1", "cell": {"a": 6.668, "b": 8.801, "c": 12.974, "alpha": 92.28, "beta": 98.01, "gamma": 101.34}, "sites": [["Cu", "1a", 0, 0, 0], ["Cu", "1a", 0.1724, 0.6611, 0.0016], ["Cu", "1a", 0.5921, 0.4334, 0.9278], ["Ta", "1a", 0.029, 0.4083, 0.7146], ["Ta", "1a", 0.0702, 0.0158, 0.2171], ["Ta", "1a", 0.2041, 0.0775, 0.7104], ["Ta", "1a", 0.2304, 0.6882, 0.2222], ["Ta", "1a", 0.366, 0.7429, 0.707], ["Ta", "1a", 0.392, 0.3513, 0.2188], ["Ta", "1a", 0.5239, 0.4149, 0.712], ["Ta", "1a", 0.5628, 0.0203, 0.215], ["Ta", "1a", 0.6518, 0.0678, 0.4653], ["Ta", "1a", 0.6944, 0.0778, 0.714], ["Ta", "1a", 0.735, 0.6909, 0.221], ["Ta", "1a", 0.8554, 0.7371, 0.7082], ["Ta", "1a", 0.896, 0.3519, 0.2157], ["Ta", "1a", 0.942, 0.3619, 0.4647], ["S", "1a", 0.0451, 0.6132, 0.5864], ["S", "1a", 0.0478, 0.8117, 0.3416], ["S", "1a", 0.1217, 0.6467, 0.8302], ["S", "1a", 0.1377, 0.4473, 0.0965], ["S", "1a", 0.2058, 0.4744, 0.3438], ["S", "1a", 0.2127, 0.2857, 0.5885], ["S", "1a", 0.2808, 0.3071, 0.8356], ["S", "1a", 0.3127, 0.1217, 0.0935], ["S", "1a", 0.3801, 0.1439, 0.3411], ["S", "1a", 0.3875, 0.9553, 0.5842], ["S", "1a", 0.4541, 0.9757, 0.8321], ["S", "1a", 0.4785, 0.7857, 0.0973], ["S", "1a", 0.5454, 0.6175, 0.5864], ["S", "1a", 0.5483, 0.816, 0.344], ["S", "1a", 0.6211, 0.6526, 0.8343], ["S", "1a", 0.6377, 0.4542, 0.099], ["S", "1a", 0.7053, 0.2919, 0.5902], ["S", "1a", 0.7083, 0.4752, 0.3404], ["S", "1a", 0.7898, 0.3101, 0.8359], ["S", "1a", 0.8023, 0.1197, 0.0939], ["S", "1a", 0.885, 0.9552, 0.5896], ["S", "1a", 0.8877, 0.1378, 0.339], ["S", "1a", 0.9551, 0.9752, 0.8294], ["S", "1a", 0.967, 0.7797, 0.0941]]}}, "notes_on_the_results": {"notes": ["Through their 4 S, Cu1 and Cu2 each share a face with 1 Ta, and corners with 1 Cu (Cu–S–Cu 94°) and 9 Ta. Through its 4 S, Cu3 shares a face with 1 Ta, and corners with 9 Ta. Through its 6 S, each Ta shares faces with 0 to 1 Cu and 0 to 2 Ta, edges with 1 to 6 Ta, and corners with 0 to 4 Cu and 1 to 12 Ta (Ta–S–Ta 127 to 141°).", "No lower state came from starting with parallel or opposed spins. The first, coarse run had moments, which died in the relaxation."]}, "run_times": {"relaxation_and_ground_state": ["The learned potential PET-MAD, first guess at the structure, which DFT may not use (41 atoms): 17 s on 4 vCPUs (AMD EPYC).", "r²SCAN single point, 12 runs: from 18 s (41 atoms, 18 k-points, spin-polarised) to 3.4 min (82 atoms, 24 k-points, spin-polarised, light settings) on 16 vCPUs, summing to 19 min.", "r²SCAN relaxation, 2 runs (41 atoms, 60 k-points, spin-polarised, 8 steps): 2.6 to 7.0 min each on 16 vCPUs.", "r²SCAN single point with band energies (41 atoms, 72 k-points, bands at 164 k-points): 4.5 min on 16 vCPUs (Intel Xeon).", "r²SCAN single point with density of states (41 atoms, 30 k-points, 240-point k-mesh for the density of states): 1.9 min on 16 vCPUs (Intel Xeon).", "r²SCAN+SOC single point with density of states (41 atoms, 30 k-points, 240-point k-mesh for the density of states): 11 min on 16 vCPUs (Intel Xeon).", "Together these used 12 vCPU-hours."]}}